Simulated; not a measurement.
{"formula": "BaCoPuS3", "space_group": "Cmcm", "property": "band gap", "method": {"name": "HSE06, without phonons or spin–orbit coupling", "program": "dft", "known_error": "We have no test on such magnets, and in our tests on four magnetic dioxides of actinides HSE06 missed the measured gap by 0.3 eV on average."}, "notes": ["HSE06 can open a false gap in a magnetic chalcogenide, pnictide or intermetallic compound of V, Cr, Fe, Co or Ni that is really a metal, or make a real gap far too wide: in one of our tests three times the measured one.", "HSE06 with spin–orbit coupling isn't set up here for magnets.", "Spin–orbit coupling, which is left out, splits a partly filled f shell, and may change this gap markedly.", "Coordinates of k are in the reciprocal axes of the conventional cell.", "The remaining notes are on the crystal's structure and ground state.", "A partly filled 5f shell has several states in r²SCAN, and a calculation can end in one that is up to 0.1 eV per atom above the lowest, with another gap and another ranking of the magnetic orders. In our tests, r²SCAN's volumes for metals with moments on plutonium ran from 6% too small to 10% too large.", "The ground state's moments on plutonium are the spins alone, without the orbital moments that spin–orbit coupling brings. The real moments on plutonium, and their order, may be quite different, and in many such metals they vanish.", "DFT can miss strong correlation in the 5f bands of plutonium, so the real states at the Fermi level may be quite different.", "Without a U, r²SCAN can turn an insulating sulfide or selenide with moments into a metal, as r²SCAN did GaV₄S₈ in our tests, though most such metals had no gap in HSE06 either.", "r²SCAN can give a metal moments that are too large, or that the real one lacks, and can choose the wrong order.", "r²SCAN puts the magnetic metals Cr, Fe and Co too low in energy beside many of their compounds, so this crystal's energy above the hull may be too high."], "caution": "The crystal's structure or ground state is in some doubt; see the notes after the results.", "values": {"band_gap_eV": 0.49, "gap_type": "direct", "valence_top_at": "zone-boundary point k = (0, 1, 0)", "conduction_bottom_at": "zone-boundary point k = (0, 1, 0)", "least_direct_gap_eV": 0.49, "band_gap_with_spin_orbit_eV": null}, "structure": {"cell": {"a": 4.067, "b": 13.547, "c": 10.393}, "sites": [["Ba", "4c", 0, 0.2515, 0.25], ["Co", "4c", 0, 0.5211, 0.25], ["Pu", "4a", 0, 0, 0], ["S", "4c", 0, 0.9328, 0.25], ["S", "8f", 0, 0.3698, 0.5721]], "relaxed_in": "r²SCAN", "starting_structure": "a calculated one from the Alexandria database"}, "ground_state": {"method": "r²SCAN", "program": "dft", "energy_above_hull_meV_per_atom": 25, "band_gap_eV": 0.0, "band_gap_with_spin_orbit_eV": 0.0, "magnetic_order": "ferrimagnetic", "kind_of_order_is_decided_in_this_method": false}, "notes_on_the_results": {"notes": ["Both edges belong to the majority spin.", "The valence bands are as high at Γ, to within 0.01 eV.", "The remaining notes are on the crystal's structure and ground state.", "The magnetic order is undecided, since the lowest states are too close to rank with confidence.", "Spin–orbit coupling takes the ground state's density of states at the Fermi level from 0.25 to 0.45 per eV per atom."]}, "run_times": {"this_property": ["HSE06 single point with band energies, 2 runs (12 atoms, 81 k-points, spin-polarised): 14 min (bands at 11 k-points) and 16 min (bands at 5 k-points) on 16 vCPUs.", "HSE06 single point with band energies (12 atoms, 81 k-points, bands at 11 k-points, spin-polarised): 6.8 min on 32 vCPUs (Intel Xeon).", "PBEsol+U single point, 2 runs (12 atoms, 12 k-points, spin-polarised): 12 to 34 s each on 4 vCPUs (Intel Xeon).", "PBEsol+U search for the lowest filling of the orbitals (12 atoms, 12 k-points, spin-polarised, light settings): 93 s on 4 vCPUs (Intel Xeon).", "Together these used 12 vCPU-hours."]}}